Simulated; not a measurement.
{"formula": "YNbGa", "space_group": "P4/nmm", "property": "relaxed structure and formation energy", "method": {"name": "r²SCAN", "program": "dft", "known_error": "On alloys and other crystals with few anions or none in our tests, it missed measured formation enthalpies by 0.05 eV per atom and volumes by 1.5% on average. Its competing phases and elements may have used any of our builds. Put on one zero, their energies agreed within 0.13 meV per atom in nine of ten, but about one magnetic run in fifty ended in another state."}, "notes": ["A learned potential took the relaxation's first steps, and DFT finished it. No distortion of lower symmetry was looked for, except any that an order of spins or orbitals brings, so the crystal may be unstable against one.", "The hull is built from a list of measured and predicted phases of these elements, in the same method. Most of those were relaxed by a learned potential and then loosely by DFT, which in a few left the potential's cell as it was.", "In our tests the cohesive energies of 22 transition metals missed by 0.4 eV per atom on average, and a compound carries its elements' errors in proportion.", "The states at the Fermi level are averaged over about 0.1 eV.", "The formation energy is relative to hcp Y (ferromagnetic in r²SCAN, unlike the real metal; the moments lower that metal by about 40 meV per Y atom), bcc Nb and α-Ga.", "Our list of phases has no other structure of this formula, so none was compared."], "structure": {"origin_choice": 2, "cell": {"a": 4.045, "c": 8.015}, "sites": [["Y", "2c", 0.25, 0.25, 0.3394], ["Nb", "2a", 0.75, 0.25, 0], ["Ga", "2c", 0.25, 0.25, 0.7534]], "relaxed_in": "r²SCAN", "before_relaxation": {"source": "a calculated one from the Alexandria database", "space_group": "P4/nmm", "origin_choice": 2, "cell": {"a": 4.059, "c": 8.022}, "sites": [["Y", "2c", 0.25, 0.25, 0.3419], ["Nb", "2a", 0.75, 0.25, 0], ["Ga", "2c", 0.25, 0.25, 0.752]]}}, "values": {"formation_energy_eV_per_atom": -0.477, "energy_above_hull_meV_per_atom": 33, "cohesive_energy_eV_per_atom": 4.94, "band_gap_eV": 0.0, "states_at_fermi_level_per_eV_per_atom": 0.41, "unenhanced_sommerfeld_coefficient_mJ_per_K2_per_mol_of_atoms": 0.96, "density_g_per_cm3": 6.37, "volume_Å3_per_atom": 21.86, "magnetic_order": "none", "dimensions_of_bonding": 3, "is_polar": false, "nearest_neighbours_Å": {"Nb–Ga": 2.83, "Y–Ga": 2.96}, "neighbours": {"Y": "5 Ga (4 at 2.96 and 1 at 3.32 Å) and 4 Nb at 3.39 Å", "Nb": "4 Ga at 2.83 Å, 4 Nb at 2.86 Å and 4 Y at 3.39 Å [cuboctahedron]", "Ga": "4 Nb at 2.83 Å and 5 Y (4 at 2.96 and 1 at 3.32 Å)"}, "shortest_distances_of_other_pairs_Å": {"Y–Y": 3.85}, "lowest_mixture_of_other_formulas": [{"formula": "YGa", "space_group": "Cmcm", "share_of_atoms": 0.667, "formation_energy_eV_per_atom": -0.764, "structure_is_from": "the Materials Project"}, {"formula": "Nb", "share_of_atoms": 0.333}], "energy_above_that_mixture_meV_per_atom": 33}, "notes_on_the_results": {"notes": ["No lower state came from starting with parallel or opposed spins."]}, "run_times": {"relaxation_and_ground_state": ["The learned potential PET-MAD, first guess at the structure, which DFT may not use (6 atoms): 12 s on 4 vCPUs (AMD EPYC).", "r²SCAN single point, 12 runs: from 6 s (6 atoms, 216 k-points, light settings) to 27 s (12 atoms, 147 k-points, spin-polarised, light settings) on 4 vCPUs (AMD EPYC), summing to 2.5 min.", "r²SCAN single point (12 atoms, 108 k-points, spin-polarised, light settings): 10 s on 16 vCPUs (AMD EPYC).", "r²SCAN relaxation (6 atoms, 294 k-points, 6 steps): 14 s on 4 vCPUs (AMD EPYC).", "r²SCAN relaxation (6 atoms, 648 k-points, 4 steps): 8 s on 16 vCPUs (AMD EPYC).", "r²SCAN single point with band energies (6 atoms, 384 k-points, bands at 160 k-points): 13 s on 4 vCPUs (AMD EPYC).", "Together these used 17 vCPU-minutes."]}}